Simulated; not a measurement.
{"formula": "CuCl", "space_group": "F-43m", "property": "the elastic constants, and the bulk, shear and Young's moduli", "method": {"name": "small strains, starting from the crystal as relaxed in revPBE", "program": "our DFT code", "run_in": "revPBE", "as_run": ["Our DFT code strained the relaxed crystal, in revPBE."], "in_general": "The cell is strained slightly along each independent direction, its atoms are relaxed, and the elastic constants are read from the stresses, in the ground state's own method and magnetic order. The moduli are Hill's means for a dense polycrystal at 0 K. They say how a perfect crystal gives at first, and nothing of when it yields or breaks. Our DFT code, VASP or ABINIT gives the forces and stresses, and our own scripts fit the constants to them. Outside our DFT code they also relax the atoms, and they correct VASP's stress for its cutoff."}, "notes": ["Our DFT code strained the relaxed crystal, in revPBE."], "values": {"bulk_modulus_in_GPa": 40, "shear_modulus_in_GPa": 11, "Young's_modulus_in_GPa": 31}, "structure": {"cell": {"a": 5.508}, "sites": [["Cu", "4a", 0, 0, 0], ["Cl", "4c", 0.25, 0.25, 0.25]], "relaxed_in": "revPBE", "starting_structure": "a measured one from the Crystallography Open Database"}, "notes_on_the_results": {"notes": ["Elastic constants in GPa (atoms relaxed under strains of about 1%): C₁₁ = 48.7, C₁₂ = 36.1, C₄₄ = 16.6.", "A polycrystal, by Hill's mean: bulk modulus 40.3 GPa, shear modulus 11.2 GPa, Young's modulus 30.9 GPa, Poisson's ratio 0.37."]}, "run_times": {"this_calculation": ["Our DFT code, revPBE relaxation in a fixed cell for the elastic constants, 2 runs (2 atoms, 11×11×11 k-mesh, 3 steps): 10 s each on 4 vCPUs (Intel Xeon)."]}}